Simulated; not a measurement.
{"formula": "Ag4TeO5", "space_group": "C2/c", "property": "surface energy and band edges", "of": {"face": "(2 0 -1)", "terminations": ["Ag, with AgO2 at 0.53 Å beneath it as cut", "AgO2, with Ag at 0.17 Å beneath it as cut"]}, "method": {"name": "r²SCAN on a slab", "program": "dft"}, "notes": ["The slab's two sides differ, so its energy and stress are their means, and any pair of numbers is in the order of the terminations.", "The slab is bare and stoichiometric. A learned potential (PET-OMat) chose its cut and starting positions, from which r²SCAN relaxed it, with its middle held.", "The values leave out spin–orbit coupling.", "The remaining notes are on the crystal's structure and ground state.", "r²SCAN puts Cu's and Ag's filled d levels too high, so such a compound's gap is typically 0.8 to 1.5 eV too narrow, and can close."], "caution": "Some of these results are doubtful; see the notes after them.", "structure": {"cell": {"a": 16.045, "b": 6.242, "c": 11.338, "beta": 105.26}, "sites": [["Ag", "4c", 0.25, 0.25, 0], ["Ag", "4e", 0, 0.0795, 0.25], ["Ag", "8f", 0.0625, 0.2319, 0.0284], ["Ag", "8f", 0.0914, 0.3669, 0.754], ["Ag", "8f", 0.2017, 0.1, 0.2306], ["Te", "8f", 0.1499, 0.2761, 0.4947], ["O", "8f", 0.0581, 0.4355, 0.3926], ["O", "8f", 0.0884, 0.1491, 0.6004], ["O", "8f", 0.124, 0.0316, 0.3888], ["O", "8f", 0.1813, 0.4819, 0.1028], ["O", "8f", 0.2392, 0.37, 0.4065]], "relaxed_in": "r²SCAN", "starting_structure": "a calculated one from the Materials Project", "slab": {"atoms": 120, "thickness_A": 21.9, "surface_cell": {"a": 6.24, "b": 12.44, "gamma": 75.5}}}, "values": {"mean_surface_energy_J_per_m2": null, "ionisation_energy_eV": null, "electron_affinity_eV": null}, "ground_state": {"method": "r²SCAN", "program": "dft", "energy_above_hull_meV_per_atom": 10, "magnetic_order": "none"}, "notes_on_the_results": {"notes": ["More than 3.5 Å below the face, neighbouring atoms move 0.5 Å against each other as the slab relaxes, so it may no longer be a piece of this crystal. So its figures are unreliable, and none is given as a value.", "The cut breaks 13.3 Ag–O (2.20 to 2.66 Å) and 2.7 Te–O (2.04 Å) bonds per nm², besides 9.3 Ag–O (2.69 to 3.03 Å) and 5.3 Ag–Ag (3.06 to 3.11 Å) contacts, for the two new faces together.", "The remaining notes are on the crystal's structure and ground state.", "The ground state's band edges weren't searched for again with spin–orbit coupling, so its gap with that may be too wide."], "on_the_method": {"known_error": "None applies, since it gives no value."}}, "run_times": {"this_property": ["The learned potential PET-OMat, first guess at the structure, which DFT may not use (40 atoms): 18 s on 4 vCPUs (AMD EPYC).", "The learned potential PET-OMat, screening and relaxations of candidate slabs, 5 runs: from 2.9 min (at most 128 atoms, 1 face) to 16 min (at most 128 atoms, 12 faces) on 16 vCPUs, summing to 34 min.", "r²SCAN single point, 16 runs: from 17 s (40 atoms, 75 k-points) to 9.2 min (120 atoms, 27 k-points, cell with vacuum) on 16 vCPUs, summing to 59 min.", "r²SCAN single point, 3 runs: from 79 s (40 atoms, 72 k-points) to 4.3 min (80 atoms, 15 k-points, cell with vacuum) on 4 vCPUs, summing to 7.1 min.", "r²SCAN single point, 2 runs (200 atoms, 27 k-points, cell with vacuum): 11 to 17 min each on 32 vCPUs.", "r²SCAN single point (40 atoms, 459 k-points): 8 s on one H100 GPU.", "r²SCAN relaxation in a fixed cell, 8 runs (cell with vacuum): from 83 s (80 atoms, 8 k-points, 8 steps) to 31 min (200 atoms, 12 k-points, 12 steps) on 16 vCPUs, summing to 64 min.", "r²SCAN single point with band energies, 3 runs: from 10 s (40 atoms, 30 k-points, bands at 1 k-point) to 2.4 min (120 atoms, 15 k-points, bands at 17 k-points, cell with vacuum) on 16 vCPUs, summing to 2.8 min.", "r²SCAN single point with band energies (200 atoms, 27 k-points, bands at 11 k-points, cell with vacuum): 18 min on 32 vCPUs (Intel Xeon).", "HSE06 single point with band energies (40 atoms, 30 k-points, bands at 1 k-point): 77 s on 32 vCPUs (AMD EPYC).", "Together these used 69 vCPU-hours and 8 s of an H100.", "These runs were for 5 cuts of its faces together."]}}